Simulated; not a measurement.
{"formula": "Ba2Nd2Co4O11", "space_group": "P2/m", "property": "altermagnetism and spin splitting", "method": {"name": "r²SCAN+U (U = 2.3 eV on Co)", "program": "our DFT code", "known_error": "Its classing of a given order agreed with a second analysis for all 137 antiferromagnets in our tests, so it is as sure as the calculated order and structure."}, "notes": ["These values belong to the calculated collinear order, which may well not be the real one, and another order would have others.", "The class leaves out the moments of the 4f electrons that are held in the core, and so holds only while those have no order of their own.", "The remaining notes are on the crystal's structure and ground state.", "A real form can lie above another if it is made at high pressure or temperature. DFT can also misrank two forms, as r²SCAN puts rutile above anatase, and hcp Co above bcc.", "Nd is calculated as trivalent, with its 4f electrons held in the core, so their moment and levels are left out. Its PAW file is pslibrary's, regenerated with an added f projector that was set by agreement with VASP.", "r²SCAN+U can choose the wrong magnetic order, or give one to a crystal that really has none.", "With a U, an order of the d orbitals can distort a crystal far more than it really does."], "caution": "The crystal's structure or ground state is in some doubt; see the notes after the results.", "structure": {"cell": {"a": 7.672, "b": 3.935, "c": 7.871, "beta": 90.18}, "sites": [["Ba", "2m", 0.0002, 0, 0.7511], ["Nd", "2m", 0.4982, 0, 0.7699], ["Co", "2n", 0.2513, 0.5, 0.001], ["Co", "2n", 0.2535, 0.5, 0.4991], ["O", "1b", 0, 0.5, 0], ["O", "1e", 0.5, 0.5, 0], ["O", "1f", 0, 0.5, 0.5], ["O", "2m", 0.2691, 0, 0.9998], ["O", "2m", 0.3021, 0, 0.5011], ["O", "2n", 0.2937, 0.5, 0.7278], ["O", "2n", 0.2989, 0.5, 0.2731]], "relaxed_in": "r²SCAN+U (U = 2.3 eV on Co)", "starting_structure": "a measured one from the Crystallography Open Database"}, "values": {"is_altermagnet_without_4f_moments": false, "largest_spin_moment_within_a_sphere_without_4f_moments_μB": 2.61}, "ground_state": {"method": "r²SCAN+U", "program": "our DFT code", "energy_above_hull_meV_per_atom": 17, "magnetic_order_without_4f_moments": "antiferromagnetic"}, "notes_on_the_results": {"notes": ["In the calculated order, spins are opposed in all of the Co2–Co2 pairs at 3.78 Å and in none of the Co1–Co1 pairs at 3.82 Å. An element's sites are numbered as they come in the structure. The real crystal's pattern can be another.", "It isn't an altermagnet, since a translation takes one spin's atoms to the other's, which makes the two spins' bands the same at every k-point. None of the orders that were searched is one.", "The remaining notes are on the crystal's structure and ground state.", "The crystal's structure is within 0.1 Å of space group Pmmm.", "The crystal's relaxation began in space group Pmmm with 19 atoms in the primitive cell, and didn't keep that symmetry.", "Another structure of this formula, one from the Materials Project in space group I4/mmm, lies 9 meV per atom below the crystal.", "The crystal comes out as a metal with its U, which suits insulators: a U favours moments, and an order of charges or orbitals that would open a gap can be missed."]}}